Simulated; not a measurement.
{"formula": "Ba3WN3", "space_group": "P6_3/m", "property": "optical response and colour of a metal", "method": {"name": "r²SCAN+rVV10", "program": "dft", "known_error": "In our tests on 21 metals, its reflectance near 633 nm missed the measured one by 4 percentage points in the median, but by 19 to 28 in copper, TiN and AuAl₂, and in an earlier test by 38 in VN."}, "notes": ["The spectrum is that of independent particles, without local fields or spin–orbit coupling. The free electrons' damping isn't calculated, but taken as 0.1 eV. The transitions between bands are smeared by 0.1 eV, and their lifetimes, which would smooth peaks and dips, are left out.", "A reflectance is a flat surface's at normal incidence, and the colour is that of its mirror reflection in daylight. They and ε are means over polarisations. The film is free-standing and has that mean ε, and the sunlight is AM1.5G. The sphere is far smaller than the wavelength, and a value for a range is a mean over photon energy."], "caution": "Some of these results are doubtful; see the notes after them.", "values": {"unscreened_plasma_energy_of_free_electrons_eV": null, "polarisation_of_plasmon_and_onset": "none, as they are those of the mean ε", "lowest_plasmon_eV": null, "interband_onset_eV": 0.53, "reflectance_percent": {"450 nm": 28, "550 nm": 22, "633 nm": 20, "650 nm": 20}, "permittivity_at_633_nm": {"ε1": 6.0, "ε2": 2.3}, "interband_ε2": {"0.5 eV": 0.74, "0.75 eV": 4.4, "1 eV": 6.1, "1.25 eV": 4.4, "1.5 eV": 3.3, "2 eV": 2.2, "3 eV": 4.5, "5 eV": 5.7}, "colour_CIELAB": {"L*": 54, "a*": -2, "b*": -9, "C*": 9}, "sunlight_absorbed_by_an_opaque_piece_percent": 77, "daylight_through_a_10_nm_film_percent": 71, "width_of_hyperbolic_range_eV": 0.29, "absorption_of_a_small_sphere_in_water_um2_per_um3": {"400 to 700 nm": 8.2, "700 to 1350 nm": 5.9}, "mean_interband_ε2_from_800_to_2500_nm": 4.2}, "structure": {"cell": {"a": 8.338, "c": 5.598}, "sites": [["Ba", "6h", 0.356, 0.0947, 0.25], ["W", "2c", "1/3", "2/3", 0.25], ["N", "6h", 0.1229, 0.6882, 0.25]], "relaxed_in": "r²SCAN+rVV10", "starting_structure": "a calculated one from the Materials Project"}, "ground_state": {"method": "r²SCAN+rVV10", "program": "dft", "energy_above_hull_meV_per_atom": 31, "magnetic_order": "none"}, "notes_on_the_results": {"notes": ["In this method it is a semimetal, whose few free carriers depend on how the Fermi level is smeared. Their plasma energy comes out about 1.2 eV (0.3 across c and 2.0 along c), which is too rough to count as a value, and the plasmon gets none either.", "Up to 8 eV, the mean ε₂ of the transitions between bands has local peaks of 6.4 at 1.0 eV, 6.0 at 2.8 eV and 5.9 at 5.8 eV. It first reaches 1 at 0.53 eV.", "At 633 nm, depending on the polarisation, it reflects 18% across c and 23% along c, a contrast of 6 points by the unrounded values.", "Between 0.5 and 5 eV, a small sphere of it in water absorbs with its most prominent peak at 0.57 eV, where its cross-section for each volume is 9.2 μm² per μm³ and ε is −3.1 + 2.2i for the polarisation that absorbs most. By 5 eV that cross-section has risen further, to 33. The sphere's plasmon needs ε₁ near −3.5 and a small ε₂.", "From 0.3 eV, the lowest energy that is looked at, to 0.59 eV the crystal is hyperbolic: ε₁ is negative for one polarisation and positive for another, and in both larger in size than ε₂. The loss matters least at 0.39 eV, where ε is 11 + 0.73i across c and −16 + 6.3i along c. Its upper end is set by the negative ε₁, and just beyond it ε is −1.9 + 2.0i along c.", "The remaining notes are on the crystal's structure and ground state.", "The ground state's bands, in r²SCAN+rVV10, touch or overlap only slightly, and that functional can close a real gap."]}, "run_times": {"this_property": ["r²SCAN+rVV10 single point with independent-particle optics (14 atoms, 175 k-points, 193 bands, k·p interpolation between the k-points): 97 s on 4 vCPUs (AMD EPYC)."]}}